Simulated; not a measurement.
{"what": "Modifying a surface, as before an etch: added Cl, on bare Au(100)", "coverage": "1 Cl atom in the cell, which is 0.7 per nm², or 1/16 for each (1×1) cell of the unreconstructed face", "series": "The coverage changes, through 1, 4, 8, 12, 16 and 24 in the cell.", "method": "Plane-wave PAW DFT in our DFT code, with a smooth cutoff centred on 570 eV, a Γ-centred 3×3 mesh, a dipole correction, and Gaussian smearing of 0.2 eV, extrapolated to zero. Slabs and gases were relaxed in r²SCAN+rVV10. RPBE and rev-vdW-DF2 are single points on the r²SCAN+rVV10 structures and lattice, and of those only rev-vdW-DF2 has dispersion. The cell keeps the untreated lattice, so a modified layer can be strained. Energies have no zero-point, thermal or spin–orbit terms, and none is a barrier. Each slab's energy had a search for lower electronic states, spin-polarised ones included. Each gas is the lowest of a few shapes, in each functional's own lowest spin, which needn't be the measured ground state.", "starting_surface": "Au₈₀, over 134.5 Å². The slab was cut from the bulk crystal, with 5 atomic layers. The lowest 2 are held at the bulk's places. It lacks any reconstruction that needs a larger cell or another number of atoms, which the real clean face can have.", "search": "Basin hopping with short anneals, on the learned potentials PET-MAD-XS and PET-MAD-S (1.6), which have no spin, tried 6,689 structures, with the added atoms on the surface, in its bonds and beneath it. The lowest structures with other added elements were also tried here, first on a learned potential. The surface's own atoms could move, but none was added or lost. A structure didn't count if a molecule had come off, if two like added atoms had bonded, if one lay among the held atoms, or if it stood over 6 Å above the starting top. DFT calculated 14 of them and relaxed 3, with PET-MAD-S choosing the optimiser's steps. DFT ranked them without spin, apart from the few that had a search for lower states. The lowest in this cell needn't be the real surface's form, nor one that it can reach.", "known_errors": "This kind's check against measurements passed for structures, and missed for energies and levels. In r²SCAN+rVV10, 25 bond lengths of adatoms on metals, Si and Ge were off by a mean 1.3% (0.03 Å), and the commonest site was right in all 30 layers, though for I on Ni(100) the lowest structure was a rebuilt one, and not the measured overlayer. It overbound H, O, Cl and I on metals by a mean 12% of the bond to the free atom (0.41 eV in 14 cases, against a mark of 8%), and by 28% in the four with a halogen. On those 14, rev-vdW-DF2 erred by 12% and RPBE by 5%. They take the lowest calculated coverage, which can be below the measured one. In r²SCAN+rVV10, eight changes of a work function, ionisation energy or electron affinity were off by a mean 38% (0.51 eV, against a mark of 25%), and 11 of 12 measured signs were right. The largest error was 87% (2.6 eV), for O on diamond, where the search found a rebuilt layer that the real surface needn't have. Against nine measured enthalpies of reactions among main-group gases, the bare electronic energies were off by a mean 2% (0.16 eV) in r²SCAN+rVV10, 8% in RPBE, 5% in rev-vdW-DF2 and 2% in HSE06. Against four of tungsten's fluorides, which also lack spin–orbit coupling, r²SCAN+rVV10 overbound by a mean 7% (0.9 eV). Removal energies haven't been checked against measurements, and aren't etch rates. They can jump by several eV between coverages, with how well the hole heals. Of about 1,600 whose remaining atoms another calculation also reached, a fifth were over 10% lower with the rest in its lowest known form. RPBE's removal energies can be far below the others'. In one test each on Si, TiN and HfO₂, relaxing the slabs in RPBE at its own volume raised them by 1, 5 and 19% (up to 0.65 eV), which closed under a fifth of that difference. A second search, twice as hard and from another seed, ended over 0.05 eV a cell above or below the first in 3 of 78 plain overlayers, and in 33 of 76 rebuilt layers. Those 33 differed by a median 3% of the mean reaction energy (0.04 eV), and four by over 10%. On the same structures and one k-point, VASP differed from our DFT code by a mean 0.7% in both 173 reaction energies (0.01 eV) and 100 removal energies (0.03 eV).", "lowest_structure_in_r²SCAN+rVV10": "The added atoms lie on the surface, and break none of its back bonds.", "reaction_energies_eV (negative is downhill)": [{"reaction": "1/2 Cl₂(g) → Cl(surface)", "mean_from_the_starting_surface": {"r²SCAN+rVV10": -1.57, "RPBE": -0.89, "rev-vdW-DF2": -1.3}, "methods_on_its_sign": "they agree"}, {"reaction": "Cl(g) → Cl(surface)", "mean_from_the_starting_surface": {"r²SCAN+rVV10": -2.88, "RPBE": -2.18, "rev-vdW-DF2": -2.72}, "methods_on_its_sign": "they agree"}, {"reaction": "HCl(g) → Cl(surface) + 1/2 H₂(g)", "mean_from_the_starting_surface": {"r²SCAN+rVV10": -0.61, "RPBE": 0.02, "rev-vdW-DF2": -0.44}, "methods_on_its_sign": "too near zero to tell"}], "taking_off_an_atom": {"about": "The energy to take one atom of the surface into the gas, alone or with ligands from within 5 Å. PET-MAD-S ranked up to 12 unlike atoms that have enough within that reach, mostly with only their own and the nearest others, and DFT relaxed what the easiest of those left behind. That had no further search, so each value is an upper bound on its reaction's energy in this cell. A lone atom was taken from a modified site. Bonds and moves are net changes, since a like atom can drop into the hole. Only these products were tried.", "from_this_surface": [{"leaves_as": "Au(g)", "its_unpaired_electrons_in_r²SCAN+rVV10": 1, "energy_eV": {"r²SCAN+rVV10": 4.23, "RPBE": 2.81, "rev-vdW-DF2": 3.78}, "methods_on_the_sign": "they agree", "bonds_cut": {"Au–Au": 7, "Au–Cl": 1}, "net_bonds_gained_by_the_rest": {"Au–Cl": 1}, "atoms_tried": 1, "largest_move_of_the_rest_Å": 1.24}, {"leaves_as": "AuCl(g)", "its_unpaired_electrons_in_r²SCAN+rVV10": 0, "energy_eV": {"r²SCAN+rVV10": 3.99, "RPBE": 2.22, "rev-vdW-DF2": 3.45}, "methods_on_the_sign": "they agree", "bonds_cut": {"Au–Au": 8, "Au–Cl": 2}, "net_bonds_gained_by_the_rest": {"Au–Au": 1}, "its_ligands": "It had none of its 1 ligand, and took 1 from other atoms.", "atoms_tried": 3, "largest_move_of_the_rest_Å": 0.35}], "from_the_starting_surface": [{"leaves_as": "Au(g)", "its_unpaired_electrons_in_r²SCAN+rVV10": 1, "energy_eV": {"r²SCAN+rVV10": 4.23, "RPBE": 2.85, "rev-vdW-DF2": 3.81}, "methods_on_the_sign": "they agree", "bonds_cut": {"Au–Au": 8}, "atoms_tried": 1, "largest_move_of_the_rest_Å": 0.12}]}, "the_modified_layer": {"about": "All in r²SCAN+rVV10, as means over each group. For the surface's own atoms, two numbers are the values before and after the modification. Bonds are judged by distance. A back bond joins two of the starting surface's atoms, other than H and terminal groups, and counts as broken once it's 25% longer or another atom has gone into it. ICOHP (more negative for a stronger covalent bond, and not a bond energy) and the bond order ICOBI come from our DFT code's own, still provisional projection, and compare only between bonds of the same elements. Bader's charges are left out where their basins are in doubt. Löwdin's depend on the projection, and show only trends.", "added_atoms": [{"atoms": "1 Cl, bonded to 2 Au", "height_over_those_Å": 1.85, "Bader_charge_e": -0.43, "Löwdin_charge_e": -0.46, "Cl–Au": {"length_Å": 2.484, "ICOHP_eV": -1.5, "ICOBI": 0.23}}], "lowest_and_highest_added_atom_over_the_starting_top_Å": [1.95, 1.95], "mean_distance_to_the_nearest_like_added_atom_Å": {"Cl": 11.6}, "the_surface's_atoms": [{"atoms": "2 Au, bonded to 1 Cl of the added atoms", "rise_Å": 0.1, "Bader_charge_e": [-0.04, 0.11], "change_of_Löwdin_charge_e": 0.18, "back_bonds_an_atom": {"before": 8.0, "kept": 8.0}, "kept_back_bonds": {"to": "Au", "length_Å": [2.891, 2.956], "ICOHP_eV": [-0.71, -0.64], "ICOBI": [0.116, 0.103]}}], "broken_back_bonds_in_the_cell": 0}, "levels_eV": {"work_function_before_and_after": {"r²SCAN+rVV10": [5.12, 5.35], "RPBE": [4.85, 5.08], "rev-vdW-DF2": [5.31, 5.51]}, "its_change": {"r²SCAN+rVV10": 0.23, "RPBE": 0.23, "rev-vdW-DF2": 0.2}}, "other_structures": {"others_that_r²SCAN+rVV10_relaxed_to_within_0.01_to_0.2_eV_a_cell": 0, "some_with_other_sites_or_bonds (which needn't be the next lowest)": [{"r²SCAN+rVV10_energy_above_this_one_eV_a_cell": 0.38, "added_atoms": "1 Cl bonded to 2 Au. Broken bonds of the surface's own: 12. New ones: 8."}]}, "structure": {"about": "Relaxed in r²SCAN+rVV10, in Cartesian Å, and without its 48 deepest atoms.", "cell": [[11.597, 0.0, 0.0], [0.0, 11.597, 0.0], [0.0, 0.0, 28.0]], "added": ["Cl 11.60 1.46 12.14"], "others": ["Au 1.66 1.44 10.28", "Au 9.95 1.44 10.28", "Au 7.18 1.45 10.18", "Au 7.25 7.25 10.18", "Au 4.35 7.25 10.18", "Au 4.43 1.45 10.17", "Au 10.15 7.25 10.17", "Au 1.45 7.25 10.17", "Au 4.36 4.36 10.17", "Au 4.36 10.14 10.17", "Au 7.24 10.14 10.17", "Au 7.24 4.36 10.17", "Au 10.13 10.09 10.17", "Au 1.46 10.09 10.17", "Au 10.13 4.41 10.17", "Au 1.46 4.41 10.17", "Au 0.00 2.87 8.23", "Au 0.00 0.03 8.23", "Au 8.72 2.89 8.18", "Au 2.88 2.89 8.18", "Au 2.88 0.01 8.18", "Au 8.72 0.01 8.18", "Au 5.80 5.80 8.14", "Au 5.80 8.69 8.14", "Au 0.00 8.71 8.13", "Au 11.60 5.79 8.13", "Au 8.69 5.80 8.13", "Au 2.91 5.80 8.13", "Au 8.69 8.70 8.13", "Au 2.91 8.70 8.13", "Au 5.80 2.91 8.12", "Au 5.80 11.59 8.12"]}, "run_times": ["r²SCAN+rVV10 relaxation of the starting surface in our DFT code, with other functionals' single points (80 atoms): 1,830 s on 16 vCPUs (AMD EPYC).", "r²SCAN+rVV10 relaxations of a gas in our DFT code, with other functionals' single points, 6 runs (1 to 2 atoms): 29 to 430 s each on 8 vCPUs (AMD EPYC, AMD EPYC 9755).", "relaxations with the treatment undone, on the learned potential PET-MAD-S (1.6): 38 s on 32 vCPUs (AMD EPYC 9755).", "r²SCAN+rVV10 relaxations of the surfaces that products leave behind, in our DFT code, with other functionals' single points, 2 runs (79 to 80 atoms): 999 to 1,808 s each on 32 vCPUs (AMD EPYC).", "basin hopping on the learned potentials PET-MAD-XS and PET-MAD-S (1.6), 2 runs (81 atoms): 618 to 729 s each on 16 vCPUs (AMD EPYC).", "r²SCAN+rVV10 relaxations of a coverage's candidates in our DFT code, with other functionals' single points (81 atoms): 3,739 s on 32 vCPUs (AMD EPYC).", "relaxations with a learned potential, and not DFT, 2 runs (81 atoms): 1 s each on one shared H100."]}